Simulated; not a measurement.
{"formula": "K2CdI2Br2", "space_group": "Ama2", "property": "refractive index and optical absorption", "method": {"name": "r²SCAN+rVV10 by independent particles, moved to HSE06's gap, without excitons, local fields, phonons or spin–orbit coupling", "program": "dft", "known_error": "In our tests on 54 crystals with direct gaps over 1.2 eV, it missed the refractive index measured below the gap by 3% on average, while Abbe numbers were about a quarter too high, and absorption near the edge was often only half the measured."}, "notes": ["The onsets rest on HSE06's gap, which is too narrow in such halides, and leave out excitons, which lower a real edge and so take back part of that error. In our tests on five, that gap lay from 1.5 eV under the measured edge of absorption to 0.3 above it.", "The remaining notes are on the crystal's structure and ground state.", "The gap of a halide in r²SCAN+rVV10 is typically 25 to 35% too narrow, by our tests.", "With spin–orbit coupling a gap in r²SCAN+rVV10 is usually too narrow, so it needn't be nearer the real one than the gap without."], "caution": "Some of these results are doubtful; see the notes after them.", "structure": {"cell": {"a": 11.311, "b": 11.184, "c": 8.238}, "sites": [["K", "4a", 0, 0, 0], ["K", "4b", 0.25, 0.1907, 0.4626], ["Cd", "4b", 0.25, 0.2804, 0.9608], ["I", "8c", 0.0483, 0.291, 0.1547], ["Br", "4b", 0.25, 0.0701, 0.8164], ["Br", "4b", 0.25, 0.4427, 0.7319]], "relaxed_in": "r²SCAN+rVV10", "starting_structure": "a calculated one, made by putting other elements into a structure from the Materials Project or the Crystallography Open Database and relaxing it with the learned potential PET-OMat"}, "values": {"refractive_index_at_long_wavelengths": 1.83, "electronic_permittivity": 3.35, "refractive_index_at_589_nm": 1.88, "refractive_index_at_589_nm_by_polarisation": {"along a": 1.91, "along b": 1.84, "along c": 1.89}, "birefringence_at_long_wavelengths": 0.061, "birefringence_at_589_nm": 0.074, "abbe_number": 23, "onset_of_direct_absorption_at_1_per_μm_eV": 4.29, "onset_above_band_gap_eV": 0.03, "onset_of_direct_absorption_at_10_per_μm_eV": 4.67, "direct_absorption_at_589_nm_per_μm": 0, "efficiency_of_an_ideal_solar_cell_0.5_μm_thick_by_direct_absorption_percent": 0.0}, "ground_state": {"method": "r²SCAN+rVV10", "program": "dft", "energy_above_hull_meV_per_atom": 11, "magnetic_order": "none"}, "notes_on_the_results": {"notes": ["Every transition is moved up by 0.56 eV, which makes the least direct gap 4.27 eV, as in HSE06. That is also its band gap, to within 0.02 eV.", "The transition across r²SCAN+rVV10's least direct gap, at Γ, is allowed: its Kane energy 2|p|²/m is 6.26 eV, as a mean over polarisations (7.9 along a, 5.7 along b and 5.2 along c). That is summed over the 3 transitions within about 0.03 eV of the lowest.", "The polarisations' onsets lie close together: their spread, from where one reaches 1 per μm to where all do, is 0.03 eV.", "Up to 11 eV, the mean ε₂, smoothed by 0.1 eV, has peaks of 2.8 at 5.2 eV, 2.7 at 5.7 eV and 5.4 at 7.6 eV.", "Spin–orbit coupling, which is left out, narrows the least direct gap by 0.28 eV, and may move the onsets by as much."]}, "run_times": {"this_property": ["HSE06 single point with band energies (14 atoms, 16 k-points, bands at 4 k-points): 43 s on 16 vCPUs (Intel Xeon).", "r²SCAN+rVV10 single point with independent-particle optics (14 atoms, 32 k-points, 174 bands, k·p interpolation between the k-points): 3.1 min on 4 vCPUs (Intel Xeon).", "r²SCAN+rVV10 single point with independent-particle optics (14 atoms, 32 k-points, 1 k-point for the optics, 41 empty bands): 1.7 min on 4 vCPUs (Intel Xeon).", "Together these used 31 vCPU-minutes."]}}